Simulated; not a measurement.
{"title": "HF breaking the Si–O back bond of (*O)₂SiF₂, with MeOH as the proton's relay, on amorphous SiO₂ with 4.1 OH per nm² (after 1 HF), at site 1", "sort": "cleavage of a back bond", "process": "chemical etching, by neutral molecules or atoms in a vacuum, with no ions, light or solvent", "equation": "(*O)₂SiF₂ + HF(g) + MeOH(g) → (*O)SiF₃ + *OH + CH₃OH(g)", "notation": "A star marks an atom that is bound to the rest of the solid, a dot a dangling bond, and (g) one molecule or atom in the gas.", "surface": "amorphous SiO₂ with 4.1 OH per nm². On the reacting Si atom, F took the place of OH. The surface had already been through (*O)₃SiF + HF(g) → (*O)₂SiF₂ + *OH. Each earlier step gave the lowest such product that a search found, whatever its barrier. The values are those of this slab's site 1 alone, and a glass's other sites can differ widely, even with the same formula.", "molecules": ["HF, hydrogen fluoride", "MeOH, methanol"], "series": [{"series": "A molecule breaks one of a surface atom's bonds (the etchant: HF; the surface: amorphous SiO₂ with 4.1 OH per nm²; the site: 1; the bond: to *O (a back bond); the atom's end groups: F₂; the atom's bonds to the solid: 2; the earlier steps: 1 × HF)", "what_changes": "the proton's relay", "here": "MeOH"}, {"series": "A molecule breaks one of a surface atom's bonds (the etchant: HF; the proton's relay: MeOH; the atom's end groups: F₂; the atom's bonds to the solid: 2; the earlier steps: 1 × HF; the kind of bond: one to the solid)", "what_changes": "the surface and its site", "here": "amorphous SiO₂ with 4.1 OH per nm²; site 1; (*O)₂SiF₂; bond to *O (a back bond)"}, {"series": "A molecule breaks one of a surface atom's bonds (the etchant: HF; the proton's relay: MeOH; the surface: amorphous SiO₂ with 4.1 OH per nm²; the site: 1; the atom's end groups at first: F; the kind of bond: one to the solid; the earlier steps' gas: HF)", "what_changes": "the number of earlier steps on that atom", "here": "1, (*O)₂SiF₂, bond to *O (a back bond)"}], "method": {"slab": "The slab was cut from a glass that the learned potential PET-MAD-S 1.6 quenched from the melt, and that r²SCAN+rVV10 relaxed to zero stress. Its lower part is held, and the cut bonds there are capped with H or OH. That potential chose which silanols to condense, and annealed the top, and r²SCAN+rVV10 then chose among several forms. For this record DFT relaxed all but the 34 held atoms of the slab's 102 (Si₂₉H₁₂O₅₉F₂), in a periodic cell of 12.05 by 12.04 Å at 91° (1.45 nm²) that is 25 Å high. The cell's sides and the held atoms' places were set beforehand, with our DFT code, another plane-wave PAW code.", "dft": "Plane-wave PAW DFT in VASP 6.6.1, with a cutoff of 500 eV, the Γ point alone, Gaussian smearing of 0.01 eV and a dipole correction. Each gas is one molecule in a box, at the same cutoff. The PAW datasets are VASP's C_GW_new, F_GW_new, H_GW, O_GW_new and Si, whose projectors are applied in real space on slabs. Structures were converged on r²SCAN+rVV10's own forces, to 0.03 eV/Å unless a doubt says otherwise, by our optimiser, in which a learned potential only chooses the next point. Each energy is then a single point from a fresh start, with its total moment held at a whole number. Where a closed shell on a slab had orbitals that polarise easily, or a narrow gap, a start with opposed moments was tried too, and a triplet if that won, if the gap was narrow or, in r²SCAN+rVV10, if one atom had filled and empty levels close together. A molecule with a small gap was tried at other total moments. Other methods began from r²SCAN+rVV10's moments, and on a slab kept an open shell's total. The lowest state is given, and that search can miss a lower one. The values in HSE06-D3(BJ), rev-vdW-DF2 and RPBE are such single points on r²SCAN+rVV10's structures, and not those methods' own minima or saddles. RPBE has no dispersion term, so can put a state that dispersion binds, as it does a large adsorbed molecule, far too high. The values on a finer k-mesh are single points on the same structures. Short launches in RPBE start each run, seed its spins, and print the charges of r²SCAN+rVV10's orbitals, which they then hold still. Their energies and forces, of which VASP can warn, aren't used. HSE06's exact exchange is on VASP's coarser grid (PRECFOCK = Fast), which by an estimate puts about 1% of such cases off by 0.02 to 0.05 eV, or over 10% of a small value.", "search": "Paths were searched with the potential PET-MAD (PET-MAD-S 1.6, learned from r²SCAN without spin), with D3(BJ) added. From 2 choices of reacting atoms it relaxed 179 poses with the bonds half made, tried to climb from 29 of them to saddles, and drove the bonds from 16 other starts, and found 15 paths, repeats included. 4 of the lowest paths were then tried in DFT. The record gives one that runs downhill from the gas if there is one, and otherwise the lowest, preferring those without side reactions. Each saddle has a negative curvature in DFT, and was followed down on both sides. A lower path, or another reaction altogether, may exist. Any barrier between the gas and the path's start wasn't searched for in DFT. Beside those counts, a second search from 40 new starts, with another learned potential, offered DFT two further paths. The path that is given came from it. The lowest product was also sought by a second search, from new starts. Adsorbed forms were then sought again, by 236 relaxations on PET-MAD, this time also keeping those in which a proton passes to a base. DFT relaxed none of the new forms.", "clusters": "A value “on a cluster” is the slab's in HSE06-D3(BJ), plus the named method's less HSE06-D3(BJ)'s on CH9F3O3Si2, which is cut from each structure around the reacting atoms, with H on its 4 cut bonds. A gas is its own cluster. Those runs are PySCF's, all-electron and scalar-relativistic (X2C), with density fitting and no counterpoise correction. The functionals are in x2c-TZVPPall with added diffuse functions, and the VV10 and rVV10 terms are evaluated on densities that were converged without them. CCSD(T) is on restricted Hartree–Fock orbitals in x2c-TZVPPall, with a frozen core, and without the empty natural orbitals that MP2 and HSE06 hardly fill. MP2 adds those orbitals and the step to x2c-QZVPPall with diffuse functions, without extrapolating. Whatever the cluster leaves out, such as most of a molecule's binding by dispersion, stays the hybrid's. As a test of the cut, the change from r²SCAN+rVV10 to HSE06-D3(BJ) in the barrier differs by 0.06 eV between cluster and slab, or 10% of that value. In six steps of deposition, ωB97M-V's values on a cluster lay a mean 0.07 eV (6%) from its values on the whole slab in our DFT code, mostly binding more, and 0.19 eV (25%) for one adsorption.", "zero_point_terms": "They are harmonic, from the vibrations of 14 atoms at and around the reacting bonds, with all the others held. DFT's are from central differences of 0.03 Å, which soften the turning of an X–H, so that a free H₂'s or HF's reads up to about 200i cm⁻¹. "}, "known_errors": ["Where 17 saddles from the same search were set against experiments, mostly for small molecules on silicon and metals, r²SCAN+rVV10's energy from the gas was off by 0.38 eV on average (70% of their mean size), and too low in 16. Against seven measured activation energies of eliminations from silanes, halodisilanes and germanes in the gas, r²SCAN+rVV10 with zero-point terms was off by 0.18 eV on average (8%), and missed our mark on the changes between like reactions (0.28 eV off, or about 100% of their mean size). On those molecules ωB97M-V (7%) and CCSD(T) (5%) met our marks. The highest step of one atom's removal didn't predict the measured activation energies of eight whole etches of Si and SiO₂, and missed our mark. Three of those, all by halogens or their atoms, had a stage for which no path to a stable product was found, and the other five were off by 0.8 eV on average (about 80%). These checks, and any counts of repeated searches, are from calculations in our DFT code, another code. The quickest 26 of 28 steps that were searched afresh in both codes had the same sort of outcome, though in one a search found only a part of the path. Their r²SCAN+rVV10 barriers and other energies differed by a mean 0.018 eV (under 2%), and by at most 0.05 eV but for two reaction energies (0.13 and 0.28 eV), whose searches probably found different products. The other 2 weren't compared.", "In a random 44 steps with a whole barrier, a harder search from another seed moved that by a mean 0.04 eV (3%), and lowered no highest saddle by over 0.05 eV, but in two it found only a barrier 0.3 or 0.5 eV (5 or 48%) higher. Of eight with a partial or stray path, it lowered one by 1.05 eV (75% of those barriers' mean). Of 11 with no barrier, it gave a saddle in one. ", "Energies are electronic ones, extrapolated to no smearing, with no zero-point, thermal or entropy terms and no spin–orbit coupling. They hold for this slab and coverage, and the slab's size wasn't varied for this case.", "A lower adsorbed form may still lie nearby. ", "A surface that earlier steps prepared may not be in its lowest form. "], "doubts": ["This is one patch of 1.5 nm² of one glass, whose sites differ from each other and from other patches'. It has strained small rings, and hollows about 5 Å deep.", "Some of these results are doubtful; see the notes after them."], "reacting_bonds": {"mechanism_searched": "The reacting Si atom gains F, and the O atom from which it parts gains H. The proton goes by way of MeOH, which takes it and gives up one of its own.", "site_and_mechanism": "by a relay", "bonds_to_form": ["Si74–F103", "O106–H104", "O77–H110"], "bonds_to_break": ["F103–H104", "O106–H110", "Si74–O77"]}, "outcome": "Three saddles were found on the path. The step's largest rise is from the adsorbed complex to the products apart.", "values": [{"quantity": "barrier", "definition": "The energy of saddle 1 less that of the adsorbed complex. It's the path's largest rise from a minimum to a later saddle. The path itself starts 0.52 eV above the latter, and no barrier between those two was calculated. Each method takes its own largest such value, among the sound states that it calculated, so in RPBE it's from the adsorbed complex to saddle 2.", "eV": {"r²SCAN+rVV10": 0.55, "CCSD(T) on a cluster": 0.61, "HSE06-D3(BJ)": 0.61, "rev-vdW-DF2": 0.6, "RPBE": 0.82, "ωB97M-V on a cluster": 0.55, "r²SCAN+rVV10 on a finer k-mesh": 0.55}, "agreement": "The slab's 3 methods with dispersion span 0.06 eV, or 11% of r²SCAN+rVV10's value.", "zero_point_term_to_add_eV": {"r²SCAN+rVV10": 0.02}}, {"quantity": "saddle's energy from the gas", "definition": "The energy of saddle 1 less that of the reactants apart. It's negative where the saddle lies below the gas's level. Each method takes its own largest such value, among the sound states that it calculated, so in RPBE it's from the reactants apart to saddle 2.", "eV": {"r²SCAN+rVV10": -1.08, "CCSD(T) on a cluster": -0.86, "HSE06-D3(BJ)": -0.93, "rev-vdW-DF2": -0.98, "RPBE": 0.07, "ωB97M-V on a cluster": -0.95, "r²SCAN+rVV10 on a finer k-mesh": -1.08}, "agreement": "The slab's 3 methods with dispersion agree on the sign, and span 0.15 eV, or 14% of r²SCAN+rVV10's value. RPBE, without dispersion, has the opposite sign to r²SCAN+rVV10.", "zero_point_term_to_add_eV": {"r²SCAN+rVV10": 0.14}}, {"quantity": "reverse barrier", "definition": "The energy of saddle 1 less that of intermediate 3. It's the largest such rise on the way back from the path's end. Each method takes its own largest such value, among the sound states that it calculated, so in CCSD(T) on a cluster, HSE06-D3(BJ) and ωB97M-V on a cluster it's from the path's end to saddle 1; and in RPBE it's from the path's end to saddle 2.", "eV": {"r²SCAN+rVV10": 0.28, "CCSD(T) on a cluster": 0.31, "HSE06-D3(BJ)": 0.25, "rev-vdW-DF2": 0.24, "RPBE": 0.6, "ωB97M-V on a cluster": 0.25, "r²SCAN+rVV10 on a finer k-mesh": 0.28}, "agreement": "The slab's 3 methods with dispersion span 0.04 eV, or 14% of r²SCAN+rVV10's value.", "zero_point_term_to_add_eV": {"r²SCAN+rVV10": 0.01}}, {"quantity": "largest rise", "definition": "Each method's own largest rise from one state to a later one, between the reactants and the products, among the states that it calculated. In r²SCAN+rVV10 it's from the adsorbed complex to the products apart.", "eV": {"r²SCAN+rVV10": 0.97, "CCSD(T) on a cluster": 0.9, "HSE06-D3(BJ)": 0.98, "rev-vdW-DF2": 0.98, "RPBE": 0.82, "ωB97M-V on a cluster": 0.91, "r²SCAN+rVV10 on a finer k-mesh": 0.97}, "agreement": "The slab's 3 methods with dispersion span 0.01 eV, or 1% of r²SCAN+rVV10's value.", "zero_point_term_to_add_eV": {"r²SCAN+rVV10": -0.03}}, {"quantity": "adsorption energy", "definition": "The energy of the adsorbed complex less that of the reactants apart. It's negative where the gas binds, before it reacts. Only places near the reacting sites were searched.", "eV": {"r²SCAN+rVV10": -1.63, "CCSD(T) on a cluster": -1.46, "HSE06-D3(BJ)": -1.54, "rev-vdW-DF2": -1.58, "RPBE": -0.75, "ωB97M-V on a cluster": -1.5, "r²SCAN+rVV10 on a finer k-mesh": -1.63}, "agreement": "The slab's 3 methods with dispersion agree on the sign, and span 0.09 eV, or 6% of r²SCAN+rVV10's value. RPBE, without dispersion, has the same sign as r²SCAN+rVV10.", "zero_point_term_to_add_eV": {"r²SCAN+rVV10": 0.12}}, {"quantity": "reaction energy", "definition": "The energy of the products apart less that of the reactants apart. It's negative where the step releases energy. The surface after was relaxed from this path's end, and may not be in its lowest form.", "eV": {"r²SCAN+rVV10": -0.66, "CCSD(T) on a cluster": -0.56, "HSE06-D3(BJ)": -0.56, "rev-vdW-DF2": -0.6, "RPBE": -0.46, "ωB97M-V on a cluster": -0.59, "r²SCAN+rVV10 on a finer k-mesh": -0.66}, "agreement": "The slab's 3 methods with dispersion agree on the sign, and span 0.10 eV, or 15% of r²SCAN+rVV10's value. RPBE, without dispersion, has the same sign as r²SCAN+rVV10.", "zero_point_term_to_add_eV": {"r²SCAN+rVV10": 0.09}}, {"quantity": "reaction energy before anything leaves", "definition": "The energy of the path's end less that of the reactants apart.", "eV": {"r²SCAN+rVV10": -1.31, "CCSD(T) on a cluster": -1.16, "HSE06-D3(BJ)": -1.18, "rev-vdW-DF2": -1.21, "RPBE": -0.53, "ωB97M-V on a cluster": -1.2, "r²SCAN+rVV10 on a finer k-mesh": -1.31}, "agreement": "The slab's 3 methods with dispersion agree on the sign, and span 0.13 eV, or 10% of r²SCAN+rVV10's value. RPBE, without dispersion, has the same sign as r²SCAN+rVV10.", "zero_point_term_to_add_eV": {"r²SCAN+rVV10": 0.15}}, {"quantity": "desorption energy of what leaves", "definition": "The energy of the products apart less that of the path's end. It includes the surface's relaxation afterwards, and no barrier to it was searched for.", "eV": {"r²SCAN+rVV10": 0.65, "CCSD(T) on a cluster": 0.6, "HSE06-D3(BJ)": 0.62, "rev-vdW-DF2": 0.61, "RPBE": 0.07, "ωB97M-V on a cluster": 0.61, "r²SCAN+rVV10 on a finer k-mesh": 0.65}, "agreement": "The slab's 3 methods with dispersion agree on the sign, and span 0.04 eV, or 6% of r²SCAN+rVV10's value. RPBE, without dispersion, has the same sign as r²SCAN+rVV10.", "zero_point_term_to_add_eV": {"r²SCAN+rVV10": -0.06}}], "rate_constants": {"about": "log₁₀ of rates in s⁻¹ over one saddle at one site, by harmonic transition-state theory. Each takes its method's energies, and r²SCAN+rVV10's quantum vibrations of the atoms that the zero-point terms cover, with those under 50 cm⁻¹ raised to that. The spread is that of the methods with dispersion. It isn't the whole error, since tunnelling, other paths, anharmonic motion and the other atoms' entropy are left out. None is given where a barrier is too low for the theory, or from a molecule that the method binds by under 3kT. They haven't been checked against measurements, and aren't rates of growth or etching.", "tables": [{"of": "From the adsorbed complex over saddle 1. The molecule can desorb instead, so this doesn't rank gases by how readily they react. The products lie above this saddle, so the whole step can be far slower. In RPBE another of the path's rises is larger, so there the step can be slower than this.", "rates": [{"celsius": 25, "log10_per_second": {"r²SCAN+rVV10": 2.3, "CCSD(T) on a cluster": 1.2, "HSE06-D3(BJ)": 1.3, "rev-vdW-DF2": 1.3, "RPBE": 0.2, "ωB97M-V on a cluster": 2.3}, "spread_in_decades": 1.1}, {"celsius": 250, "log10_per_second": {"r²SCAN+rVV10": 6.3, "CCSD(T) on a cluster": 5.7, "HSE06-D3(BJ)": 5.7, "rev-vdW-DF2": 5.7, "RPBE": 5.1, "ωB97M-V on a cluster": 6.3}, "spread_in_decades": 0.6}, {"celsius": 600, "log10_per_second": {"r²SCAN+rVV10": 8.4, "CCSD(T) on a cluster": 8.0, "HSE06-D3(BJ)": 8.0, "rev-vdW-DF2": 8.0, "RPBE": 7.6, "ωB97M-V on a cluster": 8.4}, "spread_in_decades": 0.4}]}, {"of": "Backwards from intermediate 3 over saddle 1. The molecule can desorb instead, so this doesn't rank gases by how readily they react. In CCSD(T) on a cluster another of the path's rises is larger, so there the step can be slower than this.", "rates": [{"celsius": 25, "log10_per_second": {"r²SCAN+rVV10": 7.5, "CCSD(T) on a cluster": 8.3, "HSE06-D3(BJ)": 8.2, "rev-vdW-DF2": 8.1, "RPBE": null, "ωB97M-V on a cluster": 8.3}, "spread_in_decades": 0.8}, {"celsius": 250, "log10_per_second": {"r²SCAN+rVV10": 9.7, "CCSD(T) on a cluster": 10.2, "HSE06-D3(BJ)": 10.1, "rev-vdW-DF2": 10.1, "RPBE": null, "ωB97M-V on a cluster": 10.2}, "spread_in_decades": 0.5}, {"celsius": 600, "log10_per_second": {"r²SCAN+rVV10": 10.9, "CCSD(T) on a cluster": 11.2, "HSE06-D3(BJ)": 11.1, "rev-vdW-DF2": 11.1, "RPBE": null, "ωB97M-V on a cluster": 11.2}, "spread_in_decades": 0.3}]}]}, "notes": ["Where two minima follow each other on the path, the saddle between them wasn't located. They can differ in conformation or in bonding.", "A separate search over sites and conformers found no product of this equation alone that lies more than 0.05 eV below this path's."], "states": {"about": "All of these are r²SCAN+rVV10's, unless a key names another method. An atom's number is its place in the cell, and a bonded neighbour is any atom within about 1.3 times the sum of the covalent radii, which at a saddle can be a mere contact. Energies count from the surface before the step, with any arriving gas far away. An imaginary wavenumber is from DFT's curvature along a direction that the optimiser's model gave, so its size is roughly a lower limit. Stiff vibrations are the harmonic ones above 1300 cm⁻¹, of the atoms around the reacting bonds alone. A slab's gap and edges are those of the whole thin slab at its k-points, surface states and underside included, so they aren't the material's own. Where a molecule has no bound empty level, its LUMO is a state of its box. The dipole is the whole cell's, and is positive where its positive end is on top. Bader's charges are from VASP's smooth valence density, in basins that critic2 found, and in tests lay up to 0.23 e from those of our DFT code (about 6% of Si's, and 10% of H's). ", "in_order": [{"state": "the surface before the step", "is": "a minimum", "lengths_Å": {"Si74–O77": 1.61}, "bonded_neighbours_Å": {"Si74": "F100 1.57, F101 1.58, O78 1.60, O77 1.61", "O77": "Si74 1.61, Si69 1.62"}, "bader_charges_e": {"Si74": 3.27, "O77": -1.62}, "gap_eV": {"r²SCAN+rVV10": 6.33, "HSE06-D3(BJ)": 7.42}, "band_edges_from_the_vacuum_eV": {"r²SCAN+rVV10": {"highest_filled": -8.03, "lowest_empty": -1.7}, "HSE06-D3(BJ)": {"highest_filled": -8.96, "lowest_empty": -1.54}}, "dipole_e_Å": -0.29, "angles_deg": {"Si74–O77–Si69": 133}}, {"state": "the first arriving gas", "is": "a molecule of HF", "lengths_Å": {"F103–H104": 0.92}, "stiff_vibrations_per_cm": [4055], "bonded_neighbours_Å": {"F103": "H104 0.92", "H104": "F103 0.92"}, "bader_charges_e": {"F103": -0.77, "H104": 0.77}, "homo_lumo_gap_eV": {"r²SCAN+rVV10": 9.72, "HSE06-D3(BJ)": 10.73}}, {"state": "the second arriving gas", "is": "a molecule of CH₄O", "lengths_Å": {"O106–H110": 0.96}, "stiff_vibrations_per_cm": [1369, 1464, 1487, 1501, 2985, 3039, 3116, 3801], "bonded_neighbours_Å": {"O106": "H110 0.96, C105 1.42", "H110": "O106 0.96"}, "bader_charges_e": {"O106": -1.17, "H110": 0.61}, "homo_lumo_gap_eV": {"r²SCAN+rVV10": 6.37, "HSE06-D3(BJ)": 7.04}}, {"state": "the adsorbed complex", "is": "a minimum off the path, the lowest that was found with the gas whole, which may lie at another site", "energy_eV": -1.63, "lengths_Å": {"O106–H104": 1.43, "F103–H104": 1.01, "O106–H110": 0.97, "F103–H93": 1.85, "F103–H99": 1.87}, "bonded_neighbours_Å": {"H93": "O92 0.97", "H99": "O98 0.97", "F103": "H104 1.01", "H104": "F103 1.01", "O106": "H110 0.97, C105 1.44", "H110": "O106 0.97"}, "bader_charges_e": {"H93": 0.72, "H99": 0.69, "F103": -0.81, "H104": 0.76, "O106": -1.21, "H110": 0.68, "sum over the atoms from the gas": 0.02}, "gap_eV": {"r²SCAN+rVV10": 6.11, "HSE06-D3(BJ)": 7.27}, "dipole_e_Å": -0.66}, {"state": "the path's start", "is": "a minimum", "energy_eV": -1.11, "lengths_Å": {"Si74–F103": 2.86, "O106–H104": 1.53, "O77–H110": 3.07, "F103–H104": 0.97, "O106–H110": 0.97, "Si74–O77": 1.61}}, {"state": "saddle 1", "is": "a saddle", "energy_eV": -1.08, "lengths_Å": {"Si74–F103": 2.3, "O106–H104": 1.39, "O77–H110": 3.06, "F103–H104": 1.02, "O106–H110": 0.98, "Si74–O77": 1.62}, "angles_deg": {"H104–F103–Si74": 113, "O77–Si74–F103": 80, "F103–H104–O106": 179, "H110–O106–H104": 110, "O106–H110–O77": 94, "Si74–O77–H110": 106}, "bonded_neighbours_Å": {"Si74": "F100 1.57, F101 1.58, O77 1.62, O78 1.64", "O77": "Si69 1.62, Si74 1.62", "F103": "H104 1.02", "H104": "F103 1.02", "O106": "H110 0.98, C105 1.44", "H110": "O106 0.98"}, "bader_charges_e": {"Si74": 3.28, "O77": -1.62, "F103": -0.8, "H104": 0.74, "O106": -1.21, "H110": 0.67}, "gap_eV": {"r²SCAN+rVV10": 6.02, "HSE06-D3(BJ)": 7.14}, "dipole_e_Å": -0.53}, {"state": "intermediate 1", "is": "a minimum", "energy_eV": -1.24, "lengths_Å": {"Si74–F103": 1.76, "O106–H104": 1.05, "O77–H110": 2.92, "F103–H104": 1.36, "O106–H110": 1.02, "Si74–O77": 1.66}}, {"state": "intermediate 2", "is": "a minimum", "energy_eV": -1.24, "lengths_Å": {"Si74–F103": 1.66, "O106–H104": 1.05, "O77–H110": 1.53, "F103–H104": 2.96, "O106–H110": 1.03, "Si74–O77": 1.72}}, {"state": "saddle 2", "is": "a saddle", "energy_eV": -1.24, "lengths_Å": {"Si74–F103": 1.66, "O106–H104": 1.05, "O77–H110": 1.52, "F103–H104": 2.92, "O106–H110": 1.03, "Si74–O77": 1.72}, "angles_deg": {"H104–F103–Si74": 100, "O77–Si74–F103": 86, "F103–H104–O106": 77, "H110–O106–H104": 102, "O106–H110–O77": 160, "Si74–O77–H110": 113}, "bonded_neighbours_Å": {"Si74": "F100 1.59, F101 1.65, F103 1.66, O77 1.72, O78 1.73", "O77": "Si69 1.63, Si74 1.72", "F103": "Si74 1.66", "H104": "O106 1.05", "O106": "H110 1.03, H104 1.05, C105 1.46", "H110": "O106 1.03"}, "bader_charges_e": {"Si74": 3.29, "O77": -1.59, "F103": -0.85, "H104": 0.7, "O106": -1.25, "H110": 0.7}, "gap_eV": {"r²SCAN+rVV10": 6.31, "HSE06-D3(BJ)": 7.43}, "dipole_e_Å": -0.42}, {"state": "intermediate 3", "is": "a minimum", "energy_eV": -1.36, "lengths_Å": {"Si74–F103": 1.62, "O106–H104": 0.99, "O77–H110": 1.09, "F103–H104": 2.96, "O106–H110": 1.36, "Si74–O77": 1.9}, "bonded_neighbours_Å": {"Si74": "F100 1.58, F103 1.62, F101 1.64, O78 1.65, O77 1.90", "O77": "H110 1.09, Si69 1.64, Si74 1.90", "F103": "Si74 1.62", "H104": "O106 0.99", "O106": "H104 0.99, C105 1.44", "H110": "O77 1.09"}, "bader_charges_e": {"Si74": 3.29, "O77": -1.54, "F103": -0.85, "H104": 0.69, "O106": -1.23, "H110": 0.68}, "gap_eV": {"r²SCAN+rVV10": 6.31, "HSE06-D3(BJ)": 7.41}, "dipole_e_Å": -0.38}, {"state": "saddle 3", "is": "a saddle", "energy_eV": -1.29, "lengths_Å": {"Si74–F103": 1.58, "O106–H104": 0.98, "O77–H110": 1.01, "F103–H104": 3.59, "O106–H110": 1.59, "Si74–O77": 2.42}, "angles_deg": {"H104–F103–Si74": 120, "O77–Si74–F103": 76, "F103–H104–O106": 86, "H110–O106–H104": 100, "O106–H110–O77": 165, "Si74–O77–H110": 119}, "bonded_neighbours_Å": {"Si74": "F100 1.57, F103 1.58, F101 1.60, O78 1.60", "O77": "H110 1.01, Si69 1.62", "F103": "Si74 1.58", "H104": "O106 0.98", "O106": "H104 0.98, C105 1.43", "H110": "O77 1.01"}, "bader_charges_e": {"Si74": 3.28, "O77": -1.5, "F103": -0.84, "H104": 0.68, "O106": -1.23, "H110": 0.69}, "gap_eV": {"r²SCAN+rVV10": 5.69, "HSE06-D3(BJ)": 6.73}, "dipole_e_Å": -0.19}, {"state": "the path's end", "is": "a minimum", "energy_eV": -1.31, "lengths_Å": {"Si74–F103": 1.58, "O106–H104": 0.98, "O77–H110": 1.0, "F103–H104": 3.99, "O106–H110": 1.65, "Si74–O77": 2.81}, "bonded_neighbours_Å": {"Si74": "F100 1.56, F103 1.58, F101 1.58, O78 1.59", "O77": "H110 1.00, Si69 1.61", "F103": "Si74 1.58", "H104": "O106 0.98", "O106": "H104 0.98, C105 1.42", "H110": "O77 1.00"}, "bader_charges_e": {"Si74": 3.29, "O77": -1.49, "F103": -0.84, "H104": 0.68, "O106": -1.24, "H110": 0.67}, "gap_eV": {"r²SCAN+rVV10": 5.59, "HSE06-D3(BJ)": 6.62}, "dipole_e_Å": -0.21}, {"state": "the surface after the step", "is": "a minimum", "lengths_Å": {"Si74–F103": 1.58, "O77–H110": 0.97, "Si74–O77": 2.96}, "stiff_vibrations_per_cm": [3561], "bonded_neighbours_Å": {"Si74": "F100 1.56, F101 1.57, F103 1.58, O78 1.59", "O77": "H110 0.97, Si69 1.61", "F103": "Si74 1.58", "H110": "O77 0.97"}, "bader_charges_e": {"Si74": 3.29, "O77": -1.5, "F103": -0.84, "H110": 0.69}, "gap_eV": {"r²SCAN+rVV10": 6.42, "HSE06-D3(BJ)": 7.51}, "band_edges_from_the_vacuum_eV": {"r²SCAN+rVV10": {"highest_filled": -8.17, "lowest_empty": -1.75}, "HSE06-D3(BJ)": {"highest_filled": -9.12, "lowest_empty": -1.62}}, "dipole_e_Å": -0.33}, {"state": "the leaving gas", "is": "a molecule of CH₄O", "lengths_Å": {"O106–H104": 0.96}, "stiff_vibrations_per_cm": [1366, 1464, 1486, 1499, 2980, 3035, 3112, 3798], "bonded_neighbours_Å": {"H104": "O106 0.96", "O106": "H104 0.96, C105 1.42"}, "bader_charges_e": {"H104": 0.61, "O106": -1.17}, "homo_lumo_gap_eV": {"r²SCAN+rVV10": 6.4, "HSE06-D3(BJ)": 7.06}}]}, "structures": {"about": "Positions in Å of the reacting groups and the atoms that hold them, with the vacuum along +z. The minima and saddles are r²SCAN+rVV10's. The slab is periodic in its plane, so two bonded atoms may be printed a cell apart.", "the path's start": "Si69 6.35 -1.04 14.39; Si74 8.06 0.63 16.15; O77 6.98 0.32 15.00; O78 9.53 0.21 15.63; F100 7.82 -0.16 17.47; F101 8.08 2.18 16.45; F103 5.48 1.35 17.13; H104 5.27 2.00 16.44; C105 3.71 3.57 15.12; O106 5.02 3.05 15.37; H107 3.77 4.53 14.60; H108 3.12 2.87 14.53; H109 3.24 3.71 16.09; H110 5.50 2.97 14.52", "saddle 1": "Si69 6.34 -0.98 14.41; Si74 8.04 0.77 16.07; O77 6.84 0.43 15.03; O78 9.31 -0.07 15.45; F100 7.91 0.16 17.51; F101 8.61 2.25 16.03; F103 6.34 2.02 16.98; H104 5.78 2.48 16.28; C105 3.69 2.49 15.23; O106 4.98 3.10 15.32; H107 3.05 3.06 14.55; H108 3.77 1.46 14.87; H109 3.26 2.49 16.23; H110 5.44 3.08 14.45", "saddle 2": "Si69 6.34 -1.04 14.42; Si74 7.91 1.08 16.04; O77 6.68 0.43 15.02; O78 9.05 0.00 15.31; F100 7.95 0.40 17.47; F101 9.02 2.29 15.88; F103 6.80 2.26 16.42; H104 5.60 2.68 13.80; C105 4.01 2.78 15.17; O106 4.91 2.06 14.28; H107 3.34 2.05 15.60; H108 4.60 3.29 15.93; H109 3.46 3.48 14.55; H110 5.54 1.40 14.77", "saddle 3": "Si69 6.33 -0.99 14.42; Si74 8.53 0.85 16.65; O77 6.73 0.43 15.08; O78 9.29 0.14 15.43; F100 7.65 -0.12 17.51; F101 9.72 1.26 17.63; F103 7.85 2.26 16.44; H104 5.30 2.70 13.94; C105 3.76 2.58 15.20; O106 4.80 2.01 14.42; H107 3.17 1.76 15.61; H108 4.16 3.19 16.02; H109 3.10 3.20 14.58; H110 6.01 1.12 14.96", "the path's end": "Si69 6.33 -0.96 14.42; Si74 8.84 0.89 16.87; O77 6.76 0.47 15.02; O78 9.52 0.22 15.60; F100 7.86 -0.09 17.59; F101 9.97 1.25 17.91; F103 8.13 2.27 16.59; H104 5.25 2.73 13.88; C105 3.75 2.51 15.18; O106 4.76 2.00 14.31; H107 3.21 1.65 15.59; H108 4.18 3.09 16.01; H109 3.04 3.15 14.63; H110 6.05 1.15 14.87"}, "notes_on_the_results": {"doubts": ["The path's start lies 0.52 eV above the adsorbed complex. No path up to it was converged, so a higher saddle may lie there."]}, "run_times": ["search for the lowest product with the learned potential PET-MAD and D3(BJ), 3 runs (102 to 110 atoms): 431 to 700 s each on 16 vCPUs (AMD EPYC, Intel Xeon).", "relaxations with the learned potential PET-MAD and D3(BJ) (102 atoms): 377 s on 8 vCPUs (AMD EPYC).", "search for the step's paths with the learned potential PET-MAD and D3(BJ) (110 atoms): 7,271 s on 16 vCPUs (AMD EPYC).", "starts for a second search with the learned potential PET-MAD and D3(BJ) (110 atoms): 337 s on 8 vCPUs (AMD EPYC).", "searches for saddles and their ends with a learned potential, and not DFT (110 atoms): 289 s on one shared H100.", "single points on a second search's paths with the learned potential PET-MAD and D3(BJ) (110 atoms): 161 s on 4 vCPUs (AMD EPYC).", "first guesses at the step's saddles with the learned potential PET-MAD and D3(BJ) (104 atoms): 471 s on 16 vCPUs (AMD EPYC).", "relaxations with a learned potential, and not DFT (104 atoms): 20 s on one shared H100.", "checks of the proposed structures with the learned potential PET-MAD and D3(BJ) (104 atoms): 31 s on 8 vCPUs (Intel Xeon).", "search for adsorbed complexes with the learned potential PET-MAD and D3(BJ), 2 runs (110 atoms): 839 to 932 s each on 16 vCPUs (AMD EPYC).", "single points of a molecule or a capped cluster in HSE06-D3(BJ), ωB97M-V, r²SCAN+rVV10, in a triple-zeta basis, in PySCF, 11 runs (2 to 18 atoms): 10 to 126 s each on 8 vCPUs (AMD EPYC, Intel Xeon).", "CCSD(T) of a molecule or a capped cluster in a triple-zeta basis, with MP2 in a quadruple-zeta one, in PySCF, 4 runs (2 to 10 atoms): 10 to 88 s each on 8 vCPUs (AMD EPYC, Intel Xeon).", "CCSD(T) of a molecule or a capped cluster in a triple-zeta basis, with MP2 in a quadruple-zeta one, in PySCF, 7 runs (12 to 18 atoms): 102 to 1,010 s each on 16 vCPUs (AMD EPYC)."]}